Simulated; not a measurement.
{"formula": "YRu2Zn20", "space_group": "Fd-3m", "property": "Bader charges", "method": {"name": "r²SCAN, with Bader's analysis of the density", "program": "our DFT code", "known_error": "In our tests on over 100 crystals, our DFT code's and VASP's mean charges of an element differed by 0.01 e in the median, and by about 0.3 e at most, in perchlorates, where our DFT code's match a calculation with all the electrons."}, "notes": ["Sites are numbered by element in the order of the structure's list, and are given only where an element's atoms differ by 0.05 e or more.", "A Bader charge is not an oxidation state: in a salt it's usually smaller, and in an alloy it also counts how the atoms share the space.", "Our own script averages the atoms' charges, and gives any maximum of the density on a bond between two like atoms of a non-metal or metalloid to those atoms.", "Electrons between the atoms, as in an electride, count as an atom's unless the density has a maximum there."], "structure": {"origin_choice": 2, "cell": {"a": 14.063}, "sites": [["Y", "8a", 0.125, 0.125, 0.125], ["Ru", "16d", 0.5, 0.5, 0.5], ["Zn", "16c", 0, 0, 0], ["Zn", "48f", 0.4882, 0.125, 0.125], ["Zn", "96g", 0.0592, 0.0592, 0.3253]], "relaxed_in": "r²SCAN", "starting_structure": "a calculated one from the Materials Project"}, "values": {"mean_charges_e": {"Y": 1.56, "Ru": -0.82, "Zn": 0.0}, "charges_of_unlike_sites_e": {"Zn1": -0.17, "Zn2": 0.13, "Zn3": -0.03}, "mean_basin_volumes_Å3": {"Y": 15.4, "Ru": 17.1, "Zn": 14.9}}, "ground_state": {"method": "r²SCAN", "program": "our DFT code", "energy_above_hull_meV_per_atom": 8, "magnetic_order": "none"}, "run_times": {"this_property": ["Our DFT code, r²SCAN single point with Bader charges (46 atoms, 5×5×5 k-mesh): 59 s on 16 vCPUs (AMD EPYC)."]}}